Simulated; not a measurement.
{"formula": "BaSr2O3", "space_group": "P-3m1", "property": "point defect", "of": {"defect": "La on Ba's site"}, "method": {"name": "HSE06 supercell at one k-point, with the atoms held where r²SCAN left them after a search in PBEsol, and corrected for its size", "program": "VASP 6.6.1, with our DFT code for the band gap and the permittivities, and pydefect 0.10.1 for the correction", "known_error": "Twenty donors' levels were 0.13 eV from measured ones on average, but the eight deeper than 0.1 eV were 0.3 off and the worst 1.2."}, "notes": ["Charges from +1 to −1 were calculated, in a supercell of 54 atoms whose images lie 11.2 Å apart. There, at one mean-value k-point, away from Γ, VASP relaxed ten defect structures with PBEsol, and then, with r²SCAN, the best at each charge that the defect held. A relaxation stops, often at its first step in the second functional, once it is predicted to gain under 4 meV more in the first or 8 meV in the second, and that gain is counted. One that runs out of steps may have up to 50 meV left. The size correction (after Kumagai and Oba) uses a static permittivity of 23 to 25 by axis.", "Only the nearest neighbours are listed, so longer bonds may be left out.", "The remaining notes are on the crystal's structure and ground state.", "The gap in r²SCAN is typically 20 to 30% too narrow, by our tests."], "caution": "Some of these results are doubtful; see the notes after them.", "values": {"host_band_gap_eV": 4.16, "stable_charges": [1, 0], "further_charges_may_be_stable": true, "transition_levels": [{"charges": "+1/0", "above_valence_band_eV": 4.14, "below_conduction_band_eV": 0.01, "kind": "shallow donor"}]}, "structure": {"cell": {"a": 3.731, "c": 9.195}, "sites": [["Ba", "1a", 0, 0, 0], ["Sr", "2d", "1/3", "2/3", 0.3404], ["O", "1b", 0, 0, 0.5], ["O", "2d", "1/3", "2/3", 0.8189]], "relaxed_in": "r²SCAN", "starting_structure": "a calculated one from the Open Quantum Materials Database"}, "ground_state": {"method": "r²SCAN", "program": "our DFT code", "energy_above_hull_meV_per_atom": 20, "magnetic_order": "none"}, "notes_on_the_results": {"notes": ["VASP then ran HSE06 on two of the defect's structures and on the perfect cell, with the atoms held. Those are the states that were stable in r²SCAN or might become so, with any other spin that lay lowest in PBEsol but that neither of the two could hold, and the hybrid hasn't tested any other charge. The valence-band top is the perfect cell's highest level, moved by r²SCAN's step from its k-point to the true top, and the gap of 4.2 eV is HSE06's by our DFT code.", "As the Fermi level rises through the gap, the defect's charge goes from +1 to 0. (+1/0) is shallow: no deeper state of its electron was found, and a hydrogen-like model with a calculated band mass of 0.53 free-electron masses binds it by roughly 0.012 eV. No negative state was found to be stable in the gap.", "Counting from the valence-band top, the study from r²SCAN's energies, in the same gap, has (+1/0) shallow, about 0.012 eV from the conduction-band bottom by a hydrogen-like model.", "At a charge of +1, it has 6 O at 2.49 Å, where Ba had 6 O at 2.72 Å.", "In HSE06 some of the charge is in a band at a charge of 0, so that state is left out.", "Where La has a partly filled d or f shell, its levels are less sure, since its structures and spins come from semilocal functionals, and a hybrid too can misplace such a shell. At a charge of −1 the extra electrons spread widely from each of the search's usual starting structures that settled in PBEsol, whose conduction band lies too low. So four distorted starting structures were relaxed again at a k-point where that band lies 0.46 eV higher. None gave a settled structure with those electrons localised in the gap. A DX centre isn't ruled out.", "These further numbers aren't settled. A state at a charge of 0 isn't counted, since some of the charge is in a band. If it is counted, then by HSE06's own states, at +1 and 0, (+1/0) lies 0.06 eV below the conduction-band bottom. The energy of so spread an electron depends on the cell. At its one k-point, the perfect crystal's lowest empty level lies 0.18 eV above the conduction-band bottom, and the electron gains up to 0.13 eV by exchange with itself.", "A shallow level's depth isn't the hybrid's own, since the model takes its mass and permittivity from the study in r²SCAN. HSE06 often makes so wide a gap too narrow, by a few tenths of an eV or, in the widest, by over 2 eV, so levels may lie further from one edge or both than is given, and one just inside the true gap may be missed."]}, "run_times": {"this_property": ["Our DFT code, r²SCAN single point (6 atoms, 72 k-points): 3 s on 4 vCPUs (Intel Xeon 6975P-C).", "Our DFT code, HSE06 single point with band energies (6 atoms, 50 k-points, bands at 1 k-point): 14 s on 16 vCPUs (AMD EPYC).", "Our DFT code, r²SCAN single point with band energies (6 atoms, 243 k-points, bands at 4 k-points): 5 s on 4 vCPUs (Intel Xeon 6975P-C).", "Our DFT code, r²SCAN DFPT Γ-point phonons, permittivity and Born charges with their ground state (6 atoms, 72 k-points, further k-points of its own for the field's response): 23 s on 4 vCPUs (Intel Xeon Platinum 8488C).", "pydefect, finite-size charge corrections, 10 runs: 2 to 3 s each on 4 vCPUs, summing to 23 s.", "Its runs, timed or not, include those on the perfect crystal, and the semilocal search for the defect's structures."]}}